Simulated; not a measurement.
{"formula": "Ce2Si2O7", "space_group": "P2_1/c", "property": "dielectric response", "method": {"name": "r²SCAN+U (U = 1 eV on Ce) finite displacements for the vibrations and the Born charges, by forces and Berry phases, and HSE06 perturbation theory for the electronic permittivity, at 0 K, in its magnetic order", "program": "dft", "known_error": "In our tests of this method on magnetic insulators in which HSE06 gave a value, most of them with a U, the electronic permittivity was typically 5% from the measured one (12 crystals, whose mean errors reached 10%), and the static one typically 7% (15, many measured at room temperature, whose mean errors reached 21%)."}, "notes": ["Perturbation theory here doesn't take r²SCAN with spin, so the electronic permittivity is HSE06's, on the same structure.", "The indices and the reflectance, at normal incidence, hold well below the gap and above the vibrations, and the polarisability is by Clausius and Mossotti's relation. A single permittivity is a mean over directions, and the single index and the reflectance follow from the mean electronic permittivity. The principal indices are listed lowest first, and the birefringence is their spread.", "Tensors have x along a and y in the plane of a and b, and a Born tensor is that of the atom at its site's listed position, with a row for each direction of the field. An element's sites are numbered in the structure's order.", "The listed frequencies are harmonic, at Γ and transverse, with each degenerate set given once. Stability away from Γ wasn't calculated.", "The remaining notes are on the crystal's structure and ground state.", "A real form can lie above another if it is made at high pressure or temperature. DFT can also misrank two forms, as r²SCAN puts rutile above anatase, and hcp Co above bcc.", "In our tests on UO₂, CeO₂ and CeF₃, the gap in r²SCAN+U was about 1 to 3 eV too narrow (against the measured gaps in Chen and Kaltsoyannis, J. Phys. Chem. C 126, 11426, 2022; Lukens et al., Chemical Science, 2023; and Itoh et al., Journal of Luminescence, 2009).", "r²SCAN+U can choose the wrong magnetic order, or give one to a crystal that really has none."], "caution": "The crystal's structure or ground state is in some doubt; see the notes after the results.", "values": {"static_permittivity": 13.0, "electronic_permittivity": 3.13, "ionic_permittivity": 9.86, "refractive_index": 1.77, "principal_refractive_indices": [1.763, 1.769, 1.773], "birefringence": 0.01, "reflectance_below_the_gap": 0.077, "electronic_polarisability_Å3_per_formula_unit": 15.4, "static_permittivity_tensor": [[15.9, 0, 0.7], [0, 12.1, 0], [0.7, 0, 10.9]], "electronic_permittivity_tensor": [[3.14, 0, -0.01], [0, 3.11, 0], [-0.01, 0, 3.13]], "born_charges_e": [{"site": "Ce1", "mean": 4.14, "tensor": [[4.35, 0.2, -0.2], [0.22, 4.03, -0.61], [-0.17, -0.59, 4.05]]}, {"site": "Ce2", "mean": 3.92, "tensor": [[3.89, 0.15, -0.11], [0.08, 3.78, 0.32], [-0.05, 0.42, 4.09]]}, {"site": "Si1", "mean": 3.14, "tensor": [[3.01, 0.05, 0.3], [-0.01, 3.13, 0.06], [0.08, 0.41, 3.28]]}, {"site": "Si2", "mean": 3.22, "tensor": [[3.03, -0.19, 0], [-0.09, 3.5, -0.33], [-0.02, 0.09, 3.13]]}, {"site": "O1", "mean": -2.14, "tensor": [[-2.21, 0.02, 0.38], [0.01, -1.82, 0], [0.38, 0.03, -2.39]]}, {"site": "O2", "mean": -2.08, "tensor": [[-1.96, -0.32, -0.05], [-0.31, -1.3, 0.34], [-0.04, 0.33, -2.97]]}, {"site": "O3", "mean": -2.12, "tensor": [[-2.25, 0.53, -0.01], [0.57, -2.35, 0.11], [-0.07, 0.15, -1.76]]}, {"site": "O4", "mean": -2.07, "tensor": [[-2.4, -0.24, 0.18], [-0.33, -2.06, -0.06], [0.16, -0.17, -1.75]]}, {"site": "O5", "mean": -1.8, "tensor": [[-1.05, 0.13, -0.18], [0.1, -2.27, 0.92], [-0.12, 0.91, -2.08]]}, {"site": "O6", "mean": -2.04, "tensor": [[-2.44, -0.23, 0.12], [-0.23, -1.65, -0.01], [0.22, 0.04, -2.04]]}, {"site": "O7", "mean": -2.17, "tensor": [[-1.97, 0.01, -0.43], [0.02, -2.98, -0.62], [-0.35, -0.66, -1.56]]}], "infrared_active_frequencies_cm-1": [73, 84, 85, 98, 105, 109, 111, 115, 123, 138, 141, 145, 153, 159, 175, 184, 185, 194, 197, 215, 216, 235, 237, 251, 254, 276, 282, 296, 312, 315, 332, 345, 363, 377, 386, 436, 455, 456, 470, 481, 492, 500, 507, 521, 526, 554, 571, 724, 726, 840, 844, 861, 861, 889, 894, 919, 926, 959, 977, 982, 994, 1074, 1095], "permittivity_that_each_adds": [0.0, 0.66, 0.37, 0.02, 0.52, 0.25, 0.17, 1.68, 0.22, 0.19, 0.15, 0.1, 0.09, 0.12, 0.01, 0.88, 0.01, 0.82, 0.23, 0.37, 0.01, 0.1, 0.33, 0.26, 0.57, 0.12, 0.22, 0.01, 0.02, 0.01, 0.04, 0.02, 0.0, 0.04, 0.02, 0.06, 0.14, 0.11, 0.01, 0.02, 0.03, 0.0, 0.14, 0.04, 0.01, 0.0, 0.0, 0.01, 0.02, 0.06, 0.02, 0.12, 0.01, 0.03, 0.0, 0.15, 0.09, 0.01, 0.02, 0.01, 0.04, 0.04, 0.04], "other_optical_frequencies_cm-1": [62, 64, 82, 83, 88, 96, 105, 108, 116, 119, 121, 132, 141, 146, 157, 158, 164, 168, 176, 184, 195, 200, 206, 219, 230, 244, 247, 277, 278, 292, 301, 315, 317, 329, 333, 364, 397, 407, 446, 455, 459, 461, 470, 476, 492, 506, 535, 547, 560, 568, 731, 734, 840, 840, 858, 865, 893, 894, 931, 950, 958, 973, 989, 997, 1065, 1079], "highest_polar_longitudinal_frequency_cm-1": 1131}, "measured": ["Measured on Ce2Si2O7 (phase not stated): refractive index 1.77 (at 589 nm)."], "structure": {"cell": {"a": 5.443, "b": 8.719, "c": 14.157, "beta": 112.32}, "sites": [["Ce", "4e", 0.014, 0.1933, 0.2671], ["Ce", "4e", 0.3319, 0.1073, 0.5895], ["Si", "4e", 0.2532, 0.747, 0.0258], ["Si", "4e", 0.4485, 0.5049, 0.6796], ["O", "4e", 0.0847, 0.6451, 0.079], ["O", "4e", 0.0694, 0.7416, 0.9058], ["O", "4e", 0.2665, 0.0861, 0.7591], ["O", "4e", 0.2691, 0.5269, 0.7488], ["O", "4e", 0.2968, 0.5776, 0.5667], ["O", "4e", 0.4667, 0.156, 0.4465], ["O", "4e", 0.4766, 0.6725, 0.327]], "relaxed_in": "r²SCAN+U (U = 1 eV on Ce)", "starting_structure": "a measured one from the Crystallography Open Database"}, "ground_state": {"method": "r²SCAN+U", "program": "dft", "energy_above_hull_meV_per_atom": 6, "magnetic_order": "ferromagnetic", "kind_of_order_is_decided_in_this_method": false}, "notes_on_the_results": {"notes": ["Of the 9.86 that the ions add to the mean permittivity, 1.68 comes from the vibration at 115 cm⁻¹ (kinetic energy 60% O and 35% Ce), 0.88 from that at 184 cm⁻¹ (68% O and 23% Ce) and 0.82 from that at 194 cm⁻¹ (56% O, 31% Ce and 13% Si). The lowest vibration that adds 0.1 or more is at 84 cm⁻¹ (78% Ce and 17% O), and adds 0.66. The polar vibrations' mean frequency, weighted by what each adds and taken over inverse squares, is 142 cm⁻¹.", "The lowest optical vibration's kinetic energy is 82% Ce and 11% O, and the highest one's 73% O and 27% Si.", "The structure's symmetry forbids piezoelectricity.", "A comparison in PBEsol, with a U of 4 eV on Ce, on the crystal relaxed again, gave no result. The electrons, or their response, did not reach self-consistency. That relaxation, and any run in PBEsol with phonons or Berry phases, count in this record's times, but not in its values.", "The remaining notes are on the crystal's structure and ground state.", "The crystal lies 6 meV per atom above another structure of this formula, in space group P4_1.", "The magnetic order is undecided, since the lowest states are too close to rank with confidence."]}, "run_times": {"this_property": ["r²SCAN+U finite-difference Γ-point phonons with their ground state (44 atoms, 30 k-points, spin-polarised): 1.9 h on 16 vCPUs (AMD EPYC).", "r²SCAN+U single point with Berry-phase polarisation, 67 runs (44 atoms, 72 k-points, spin-polarised): 4.6 to 14 min each on 16 vCPUs (AMD EPYC), summing to 10 h.", "HSE06 single point (44 atoms, 8 k-points, spin-polarised): 64 min on 16 vCPUs (AMD EPYC).", "HSE06 DFPT permittivity and Born charges with their ground state (44 atoms, 8 k-points, spin-polarised): 2.2 h on 32 vCPUs (AMD EPYC).", "PBEsol+U single point, 3 runs (44 atoms, spin-polarised): from 28 s (20 k-points) to 8.0 min (60 k-points) on 16 vCPUs (AMD EPYC), summing to 14 min.", "PBEsol+U search for the lowest filling of the orbitals (44 atoms, 6 k-points, spin-polarised, light settings): 8.8 min on 4 vCPUs (AMD EPYC).", "PBEsol+U relaxation, with its SCF unconverged (44 atoms, 20 k-points, spin-polarised, 2 steps): 3.2 min on 16 vCPUs (AMD EPYC).", "PBEsol+U relaxation (44 atoms, 20 k-points, spin-polarised, 8 steps): 12 min on 16 vCPUs (AMD EPYC).", "PBEsol+U single point with band energies, 2 runs (44 atoms, 60 k-points, spin-polarised): 57 s (bands at 10 k-points) and 1.8 min (bands at 55 k-points) on 16 vCPUs (AMD EPYC).", "PBEsol+U DFPT Γ-point phonons, permittivity and Born charges with their ground state, with its SCF unconverged, 2 runs (44 atoms, 20 k-points, spin-polarised): 17 min to 1.7 h each on 16 vCPUs (AMD EPYC).", "Together these used 328 vCPU-hours."]}}